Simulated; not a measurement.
{"formula": "K2CaCu6O2(AsO4)4", "space_group": "C2", "property": "relaxed structure and formation energy", "method": {"name": "r²SCAN+U (U = 3 eV on Cu)", "program": "dft", "known_error": "On oxides, oxysalts and halides of mono- and divalent Cu in our tests, each left out of the fit of its elements' energies, it missed measured formation enthalpies by 0.02 eV per atom on average. Its competing phases and elements may have used any of our builds. Put on one zero, their energies agreed within 0.13 meV per atom in nine of ten, but about one magnetic run in fifty ended in another state."}, "notes": ["The hull is built from a list of measured and predicted phases of these elements, in the same method. Most of those were relaxed by a learned potential and then loosely by DFT, which in a few left the potential's cell as it was.", "The energies of the metals with a U, and of O₂, F₂ and Cl₂, each have a shift that is fitted to measured formation enthalpies.", "A label such as Cu1 counts that element's sites, in the structure's order.", "Our list of phases has no other structure of this formula, so none was compared.", "In our tests on ten oxides and oxychlorides of divalent Cu, the gap in r²SCAN with a U missed measured ones by 0.4 eV on average, and was from 1.0 too narrow to 0.4 too wide.", "r²SCAN+U can choose the wrong magnetic order, or give one to a crystal that really has none."], "caution": "Some of these results are doubtful; see the notes after them.", "structure": {"cell": {"a": 17.373, "b": 5.658, "c": 8.564, "beta": 93.13}, "sites": [["K", "4c", 0.2031, 0, 0.7916], ["Ca", "2a", 0, 0.0574, 0], ["Cu", "2b", 0, 0.3036, 0.5], ["Cu", "2b", 0, 0.7929, 0.5], ["Cu", "4c", 0.0837, 0.5216, 0.2308], ["Cu", "4c", 0.1775, 0.4671, 0.5256], ["As", "4c", 0.0896, 0.5158, 0.8497], ["As", "4c", 0.1456, 0.0073, 0.3515], ["O", "4c", 0.0172, 0.3334, 0.7788], ["O", "4c", 0.0627, 0.7985, 0.8453], ["O", "4c", 0.0758, 0.0426, 0.4848], ["O", "4c", 0.0737, 0.554, 0.4557], ["O", "4c", 0.1097, 0.3999, 0.0302], ["O", "4c", 0.1108, 0.8708, 0.1885], ["O", "4c", 0.1708, 0.4807, 0.7516], ["O", "4c", 0.1761, 0.2871, 0.3201], ["O", "4c", 0.2166, 0.8451, 0.4439]], "relaxed_in": "r²SCAN+U (U = 3 eV on Cu)", "before_relaxation": {"source": "a calculated one from the Materials Cloud three-dimensional crystals database, as copied in the data set Massive Atomic Diversity", "space_group": "C2", "cell": {"a": 17.421, "b": 5.625, "c": 8.657, "beta": 92.51}, "sites": [["K", "4c", 0.2027, 0, 0.7822], ["Ca", "2a", 0, 0.0627, 0], ["Cu", "2b", 0, 0.3042, 0.5], ["Cu", "2b", 0, 0.7818, 0.5], ["Cu", "4c", 0.0823, 0.524, 0.2259], ["Cu", "4c", 0.1768, 0.4639, 0.5232], ["As", "4c", 0.0889, 0.5172, 0.8481], ["As", "4c", 0.1465, 0.0019, 0.3503], ["O", "4c", 0.0146, 0.3316, 0.7768], ["O", "4c", 0.0639, 0.8098, 0.846], ["O", "4c", 0.0708, 0.0359, 0.4801], ["O", "4c", 0.0731, 0.5523, 0.451], ["O", "4c", 0.1078, 0.3907, 0.029], ["O", "4c", 0.1146, 0.8595, 0.1837], ["O", "4c", 0.171, 0.4776, 0.7449], ["O", "4c", 0.1749, 0.2934, 0.3194], ["O", "4c", 0.2173, 0.8391, 0.4513]]}}, "values": {"formation_energy_eV_per_atom": -1.49, "energy_above_hull_meV_per_atom": 0, "band_gap_eV": 1.69, "gap_is_direct": false, "least_direct_gap_eV": 1.77, "density_g_per_cm3": 4.3, "volume_Å3_per_atom": 13.56, "magnetic_order": "ferrimagnetic", "kind_of_order_is_decided_in_this_method": false, "net_moment_μB_per_formula_unit": 2.0, "dimensions_of_bonding": 3, "is_polar": true, "nearest_neighbours_Å": {"As–O": 1.67, "Cu–O": 1.91, "Ca–O": 2.29, "K–O": 2.64}, "neighbours": {"K": "9 O at 2.64 to 3.56 Å and 2 Cu at 3.50 and 3.51 Å [1 more O at 3.74 Å]", "Ca": "8 O at 2.29 to 2.72 Å [distorted CaO₈ triangular dodecahedron]", "Cu1": "6 O (2 at 1.96, 2 at 1.99 and 2 at 2.40 Å) [CuO₆ octahedron, uneven bonds, angles 79 to 95°]", "Cu2": "4 O (2 at 1.91 and 2 at 1.94 Å) [CuO₄ square]", "Cu3": "5 O at 1.93 to 2.19 Å [CuO₅ trigonal bipyramid]", "Cu4": "5 O (4 at 1.93 to 2.03 and 1 at 2.36 Å)", "As1 and As2": "4 O at 1.67 to 1.72 Å [AsO₄ tetrahedron, angles 102 to 116°]", "O1": "1 As at 1.71 Å, 2 Cu at 2.05 and 2.40 Å and 1 Ca at 2.49 Å", "O2": "1 As at 1.67 Å, 1 Ca at 2.29 Å and 1 K at 2.75 Å", "O3": "1 As at 1.72 Å, 2 Cu at 1.94 and 1.99 Å and 1 K at 3.35 Å", "O4": "4 Cu at 1.91 to 1.96 Å", "O5": "1 As at 1.70 Å, 1 Cu at 1.93 Å (As–O–Cu 129°), 1 Ca at 2.72 Å and 2 K at 3.51 and 3.56 Å", "O6": "1 As at 1.68 Å, 1 Cu at 2.07 Å (As–O–Cu 112°) and 1 Ca at 2.66 Å", "O7": "1 As at 1.69 Å, 1 Cu at 1.95 Å (As–O–Cu 127°) and 2 K at 2.79 and 3.01 Å", "O8": "1 As at 1.70 Å, 2 Cu at 2.03 and 2.19 Å and 1 K at 2.64 Å", "O9": "1 As at 1.70 Å, 2 Cu at 1.97 and 2.36 Å and 2 K at 3.13 and 3.18 Å"}, "shortest_distances_of_other_pairs_Å": {"Cu–Cu": 2.77, "K–As": 3.43, "Ca–Cu": 3.55}, "lowest_mixture_of_other_formulas": [{"formula": "KCu4(AsO4)3", "space_group": "C2/c", "share_of_atoms": 0.484, "formation_energy_eV_per_atom": -1.303, "structure_is_from": "the Materials Project"}, {"formula": "K2CaAs2O7", "space_group": "P2_1/c", "share_of_atoms": 0.242, "formation_energy_eV_per_atom": -2.153, "structure_is_from": "the Materials Project"}, {"formula": "CuO", "space_group": "C2/c", "share_of_atoms": 0.169, "formation_energy_eV_per_atom": -0.813, "structure_is_from": "the Materials Project"}, {"formula": "Ca3Cu3(AsO4)4", "space_group": "P2_1/c", "share_of_atoms": 0.105, "formation_energy_eV_per_atom": -1.9, "structure_is_from": "the Materials Project"}], "energy_above_that_mixture_meV_per_atom": -2}, "notes_on_the_results": {"notes": ["DFT reaches this structure both by itself and after a learned potential has taken the relaxation's first steps. No distortion of lower symmetry was looked for, except any that an order of spins or orbitals brings, so the crystal may be unstable against one.", "Through its 8 O, Ca shares edges with 2 Cu and 2 As, and corners with 4 Cu and 4 As. Through its 4 to 6 O, each Cu shares edges with 0 to 1 Ca and 1 to 4 Cu, and corners with 0 to 2 Ca, 1 to 4 Cu (Cu–O–Cu 111 to 138°) and 2 to 4 As. Through its 4 O, As1 shares an edge with 1 Ca, and corners with 1 Ca and 4 Cu. Through its 4 O, As2 shares corners with 1 Ca and 7 Cu. That count leaves out K.", "The formation energy is relative to bcc K, fcc Ca, Cu's fitted energy, black As (not its usual form) and O₂'s fitted energy.", "The magnetic order is undecided, since the lowest states are too close to rank with confidence.", "Occupations of the d shells' natural orbitals, out of 1 for each spin, with U = 3 eV on Cu: Cu1, majority 1.00 × 3, 0.99 × 2 and minority 1.00 × 3, 0.99, 0.32; Cu2, majority 1.00 × 3, 0.99, 0.98 and minority 1.00 × 2, 0.99, 0.98, 0.36; Cu3, majority 1.00 × 3, 0.99 × 2 and minority 1.00 × 2, 0.99 × 2, 0.32; Cu4, majority 1.00 × 2, 0.99 × 3 and minority 1.00 × 3, 0.99, 0.33.", "The electrons with a U may settle in several states, and this is the lowest that a search found in this cell.", "The band gap runs from the top of the valence bands at the zone-boundary point k = (0, 0, 0.5) in the majority spin to the bottom of the conduction bands at the zone-boundary point k = (0.5, 0.5, 0) in the other. The least direct gap within one spin lies at the zone-boundary point k = (1, 0, 0). Here k is in the reciprocal axes of the conventional cell."]}, "run_times": {"relaxation_and_ground_state": ["The learned potential PET-MAD, first guess at the structure, which DFT may not use (31 atoms): 18 s on 4 vCPUs (AMD EPYC).", "r²SCAN+U single point, 54 runs (spin-polarised): from 12 s (31 atoms, 24 k-points) to 2.3 min (62 atoms, 60 k-points) on 16 vCPUs (AMD EPYC), summing to 27 min.", "r²SCAN+U single point, 3 runs (31 atoms, light settings): from 28 s (24 k-points) to 41 s (15 k-points, spin-polarised) on 4 vCPUs (AMD EPYC), summing to 1.7 min.", "r²SCAN+U search for the lowest filling of the orbitals, 3 runs (31 atoms, 6 k-points, spin-polarised, light settings): 47 s to 6.5 min each on 4 vCPUs (AMD EPYC), summing to 13 min.", "r²SCAN+U relaxation, 5 runs (spin-polarised): from 31 s (31 atoms, 16 k-points, 6 steps) to 78 s (62 atoms, 15 k-points, 8 steps) on 16 vCPUs (AMD EPYC), summing to 4.5 min.", "r²SCAN+U single point with band energies, 2 runs (31 atoms, 120 k-points, spin-polarised): 1.7 min (bands at 29 k-points) and 1.9 min (bands at 63 k-points) on 16 vCPUs (AMD EPYC).", "Together these used 10 vCPU-hours."]}}